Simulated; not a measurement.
{"formula": "Sr3CeTh2As6", "space_group": "C2/m", "property": "spin–orbit splittings at the band edges", "method": {"name": "r²SCAN with spin–orbit coupling", "program": "dft", "known_error": "In our tests on 11 semiconductors with no atom heavier than tellurium, r²SCAN's split-off energies were typically 5% under the measured ones (in Carrier and Wei, arXiv:cond-mat/0403409), while its gaps are usually too narrow, and its spin splittings have had only one test against measurement (Sakano et al., arXiv:1205.3005)."}, "notes": ["The bands, and so the gap, were made self-consistent with spin–orbit coupling, with no atom moved.", "The crystal has an inversion, which with time reversal keeps every level twofold, so no band's spins are split.", "Coordinates of k are in the reciprocal axes of the conventional cell.", "The remaining notes are on the crystal's structure and ground state.", "r²SCAN leaves the 4f electron of trivalent Ce at the Fermi level, which can make an insulator a metal. A partly filled 4f shell has several states in r²SCAN, and a calculation can end in one that is up to 0.1 eV per atom above the lowest."], "caution": "The crystal's structure or ground state is in some doubt; see the notes after the results.", "structure": {"cell": {"a": 7.502, "b": 12.998, "c": 7.562, "beta": 109.31}, "sites": [["Sr", "2a", 0, 0, 0], ["Sr", "4g", 0, 0.3331, 0], ["Ce", "2d", 0, 0.5, 0.5], ["Th", "4h", 0, 0.1666, 0.5], ["As", "4i", 0.2455, 0, 0.7252], ["As", "8j", 0.24, 0.3351, 0.7255]], "relaxed_in": "r²SCAN+rVV10", "starting_structure": "a calculated one from the Alexandria database"}, "values": {"r²SCAN_gap_without_the_coupling_eV": 0.67, "r²SCAN_gap_with_the_coupling_eV": 0.58, "valence_top_at": "Γ", "conduction_bottom_at": "near k = (0.67, 0, −0.33)", "valence_split_off_energy_eV": 0.16, "valence_spin_splitting_meV": 0, "valence_spin_splitting_coefficient_α_eV_Å": 0, "conduction_spin_splitting_meV": 0, "conduction_spin_splitting_coefficient_α_eV_Å": 0}, "ground_state": {"method": "r²SCAN+rVV10", "program": "dft", "energy_above_hull_meV_per_atom": 1, "magnetic_order": "none"}, "notes_on_the_results": {"notes": ["Without the coupling, the valence edge at Γ has three levels within 158 meV. With it, the second pair of levels there lies 85 meV lower than the first, and the third 256 meV lower. That fits one threefold level which the crystal field has split, with a split-off energy of 161 meV, though the levels' orbitals weren't examined.", "Without the coupling, the conduction edge isn't a threefold level that lies clear of the other bands, so it gets no split-off energy.", "The remaining notes are on the crystal's structure and ground state.", "At its size, the gap in r²SCAN+rVV10 is typically 20 to 40% too narrow, by our tests, and can be under half the real one.", "Its Ce comes out tetravalent, with no moment, which is doubtful in a compound without N, O, F or Cl: in our tests Ce was trivalent in all 30 such compounds that had a gap and a measured structure, though most of their formulas ask for that. So the real crystal, if it exists, may have moments on Ce, and then a narrower gap or none, whatever the method's usual error."]}, "run_times": {"this_property": ["r²SCAN single point, 2 runs (12 atoms): 14 s (3×3×3 k-mesh) and 31 s (5×5×5 k-mesh) on 4 vCPUs (Intel Xeon).", "r²SCAN single point with band energies (12 atoms, 4×4×4 k-mesh, bands at 137 k-points): 18 s on 16 vCPUs (Intel Xeon).", "r²SCAN single point with band energies (12 atoms, 4×4×4 k-mesh, bands at 15 k-points): 29 s on 4 vCPUs (Intel Xeon).", "r²SCAN+SOC single point with band energies (12 atoms, 45 k-points, with a search for the band edges over many further k-points): 22 s on 16 vCPUs (Intel Xeon).", "Together these used 16 vCPU-minutes."]}}